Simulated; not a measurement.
{"formula": "FrHCl2", "space_group": "Immm", "property": "refractive index and optical absorption", "method": {"name": "r²SCAN+rVV10 by independent particles, moved to HSE06's gap, without excitons, local fields, phonons or spin–orbit coupling", "program": "dft", "known_error": "In our tests on 54 crystals with direct gaps over 1.2 eV, it missed the refractive index measured below the gap by 3% on average, while Abbe numbers were about a quarter too high, and absorption near the edge was often only half the measured."}, "notes": ["The onsets rest on HSE06's gap, which is too narrow in such halides, and leave out excitons, which lower a real edge and so take back part of that error. In our tests on five, that gap lay from 1.5 eV under the measured edge of absorption to 0.3 above it.", "The remaining notes are on the crystal's structure and ground state.", "Nearly all the compounds of Fr from which the hull is built are copies of like elements' compounds, so a missing competing phase is likelier than usual.", "The gap of a halide in r²SCAN+rVV10 is typically 25 to 35% too narrow, by our tests."], "values": {"refractive_index_at_long_wavelengths": 1.57, "electronic_permittivity": 2.48, "refractive_index_at_589_nm": 1.59, "refractive_index_at_589_nm_by_polarisation": {"along a": 1.53, "along b": 1.54, "along c": 1.7}, "birefringence_at_long_wavelengths": 0.152, "birefringence_at_589_nm": 0.163, "abbe_number": 48, "onset_of_direct_absorption_at_1_per_μm_eV": 6.45, "onset_above_band_gap_eV": 0.12, "onset_of_direct_absorption_at_10_per_μm_eV": 7.15, "direct_absorption_at_589_nm_per_μm": 0, "efficiency_of_an_ideal_solar_cell_0.5_μm_thick_by_direct_absorption_percent": 0.0}, "structure": {"cell": {"a": 6.035, "b": 6.609, "c": 6.938}, "sites": [["Fr", "2a", 0, 0, 0], ["H", "2d", 0.5, 0, 0.5], ["Cl", "4j", 0.5, 0, 0.2761]], "relaxed_in": "r²SCAN+rVV10", "starting_structure": "a guess, made by putting other elements into another crystal's structure, with its cell estimated from like compounds, by learned potentials and a fit to DFT's volumes"}, "ground_state": {"method": "r²SCAN+rVV10", "program": "dft", "energy_above_hull_meV_per_atom": 21, "magnetic_order": "none"}, "notes_on_the_results": {"notes": ["Every transition is moved up by 0.69 eV, which makes the least direct gap 6.33 eV, as in HSE06. That is also its band gap.", "The transition across r²SCAN+rVV10's least direct gap, at Γ, is allowed: its Kane energy 2|p|²/m is 1.82 eV, as a mean over polarisations (0.00 along a, 0.00 along b and 5.5 along c).", "Some polarisation reaches 1 per μm at 6.35 eV, and at 6.81 eV all of them do, a spread of 0.45 eV. By axis, it is first reached at 6.81 eV along a, 6.76 eV along b and 6.35 eV along c.", "Up to 13 eV, the mean ε₂, smoothed by 0.1 eV, has peaks of 2.7 at 8.3 eV, 3.0 at 9.7 eV and 3.6 at 11.2 eV."]}, "run_times": {"this_property": ["HSE06 single point with band energies (4 atoms, 45 k-points, bands at 8 k-points): 8 s on 16 vCPUs (Intel Xeon).", "r²SCAN+rVV10 single point with independent-particle optics, 2 runs (4 atoms, 5×5×5 k-mesh): 11 s (1 k-point for the optics, 16 empty bands) and 73 s (27 empty bands, k·p interpolation between the k-points) on 4 vCPUs (Intel Xeon).", "Together these used 7.7 vCPU-minutes."]}}